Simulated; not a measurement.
{"formula": "La3AgO6", "space_group": "P2/m", "property": "band gap under pressure", "method": {"name": "r²SCAN, from cells of slightly less and more volume with the shape and atoms relaxed, at 0 K", "program": "dft", "known_error": "In our tests of r²SCAN on nine mostly stiff crystals without moments, the gap's dE/d ln V was on average 1.0 eV from the measured one and its dE/dP 7 meV per GPa, though a soft crystal's error per GPa can be many times that."}, "notes": ["The remaining notes are on the crystal's structure and ground state.", "In our tests on oxides and fluorides of Cu or Ag that is beyond divalent, the gap in r²SCAN was typically 45 to 65% narrower than HSE06's, which may itself be too wide."], "values": {"gap_slope_with_pressure_meV_per_GPa": 20.9, "gap_slope_with_log_volume_eV": -2.37, "least_direct_gap_slope_with_log_volume_eV": -2.47, "hydrostatic_bulk_modulus_GPa": 113}, "structure": {"cell": {"a": 3.979, "b": 5.754, "c": 6.978, "beta": 104.16}, "sites": [["Ag", "1a", 0, 0, 0], ["La", "1c", 0, 0, 0.5], ["La", "2n", 0.3854, 0.5, 0.2258], ["O", "2l", 0.5, 0.2538, 0.5], ["O", "4o", 0.1375, 0.2487, 0.8332]], "relaxed_in": "r²SCAN", "starting_structure": "a calculated one, made by putting other elements into a structure from the Materials Project or the Crystallography Open Database and relaxing it with the learned potential PET-OMat"}, "ground_state": {"method": "r²SCAN", "program": "dft", "energy_above_hull_meV_per_atom": 0, "band_gap_eV": 1.42, "magnetic_order": "none"}, "notes_on_the_results": {"notes": ["With 2% less and more volume (steps of 0.02 in ln V), and the shape and atoms relaxed, the pressure changes by +2.40 and −2.14 GPa, which is a bulk modulus of 113 GPa. Each 1% of volume changes a by 0.18%, b by 0.24% and c by 0.48%, and the angles too.", "The r²SCAN gap changes by +48 meV when squeezed and by −47 meV when stretched, so dE/d ln V is −2.37 eV and dE/dP is 20.9 meV per GPa.", "The least direct gap changes by +48 meV when squeezed and by −51 meV when stretched, so its dE/d ln V is −2.47 eV and its dE/dP is 21.8 meV per GPa.", "The remaining notes are on the crystal's structure and ground state.", "The crystal's relaxation began in space group P-1 with 10 atoms in the primitive cell, and ended within 0.03 Å of the higher symmetry of space group P2/m."]}, "run_times": {"this_property": ["r²SCAN relaxation in a fixed cell, 9 runs (10 atoms, 256 k-points): from 14 s (1 step) to 30 s (6 steps) on 16 vCPUs (AMD EPYC), summing to 3.4 min.", "r²SCAN single point with band energies, 3 runs (10 atoms, 60 k-points): from 14 s (bands at 68 k-points) to 21 s (bands at 80 k-points) on 4 vCPUs (AMD EPYC), summing to 52 s.", "Together these used 57 vCPU-minutes."]}}